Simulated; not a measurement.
{"material": "amorphous SiO₂/largely crystalline HfO₂ with an oxide layer of 75% Cs and 25% Pb", "family": "dipole layers between amorphous silica and largely crystalline hafnia", "design": {"dopant": "Cs", "codopant": "Pb", "share": 25}, "added_cations_1e14_per_cm2": {"Cs": 5.44, "Pb": 1.81}, "method": "Learned potentials made this structure. NEP89 quenched the two films, and PET-MAD relaxed them, and then, with every mass set to 25 u, melted the middle of the stack at 5000 K, held it at 3200 K for 4.5 ps, cooled it to 1400 K in 9 ps and then to 100 K, and relaxed it. r²SCAN at 500 eV (PAW, Γ point, dipole correction) then relaxed it for up to 12 steps, towards 0.12 eV/Å. Atoms tagged 0 stayed where the potentials put them, and those tagged 2 moved as one body. The undoped stacks' and crystalline oxides' values were calculated beforehand in the DFT code, with the same PAW files. A threshold shift is the vacuum step of a blank, which is the same stack with a layer of HfO₂, less this stack's.", "check_against_measurements": "This method missed its check: for six elements, differences between mean shifts were 0.32 V off, where 0.25 was allowed and predicting no change gives 0.44. That supports a large change's direction, and not its size. The other quantities are unchecked. No measured shift was compared for Cs. No measured shift was compared for Pb.", "limits": "There is no silicon channel, gate metal or fixed charge, and the layer was put at the interface by hand. The potentials have no explicit long-range electrostatics. PET-MAD's energies favour large dipoles more than r²SCAN's do, so it probably exaggerates differences between layers. The slab's free faces can set its gap. The melt's height is fixed by an assumed volume for each oxide, which the added thickness mostly repeats.", "note": "This is one small glass. Its step scatters from glass to glass by 0.6 to 1.2 V, depending on the layer, so only the mean of many is a prediction. A state's shares are as the DFT code divides it among the atoms, and another division would give other shares.", "zero_of_the_shifts": "The blank only adds HfO₂ to HfO₂, which should shift nothing, yet its vacuum step lies 0.26 ± 0.05 V from that of the stack with no layer, for an unknown cause. So the zero of these shifts is unsure by about that much, and those from the blank were mostly more negative than the measured ones.", "threshold_shift_of_all_cells_V": {"mean": -2.036, "standard_error": 0.105, "cells": 127, "mean_from_the_stack_with_no_layer": -1.767}, "r2SCAN": {"vacuum_step_hafnia_less_silica_eV": 0.851, "slab_gap_eV": 3.46, "highest_filled_state_shares": {"O": 0.95, "Si": 0.0, "Hf": 0.05, "Cs": 0.0, "Pb": 0.0}, "lowest_empty_state_shares": {"O": 0.73, "Si": 0.22, "Hf": 0.0, "Cs": 0.03, "Pb": 0.02}, "threshold_shift_V": -2.746, "largest_force_left_eV_per_angstrom": 0.119, "dopants": {"Cs": {"effective_coordination_number": 6.19, "oxygen_bond_angstrom": 3.1, "share_of_its_oxygens_on_Si": 0.64, "share_of_its_oxygens_on_Hf": 0.39}, "Pb": {"effective_coordination_number": 3.0, "oxygen_bond_angstrom": 2.238, "share_of_its_oxygens_on_Si": 0.17, "share_of_its_oxygens_on_Hf": 0.83}}, "Si_O_Si_bridges": 46, "oxygens_on_one_Si": 4, "O_O_bonds": 0}, "structure_from_the_learned_potentials": {"cell_angstrom": [10.5, 10.5, 30.0], "elements": "O O O O Si Si O Si Si Si Si O O Si O O O O Si O O O Si O O O Si Si O Si Si Si Si O O O O Si O O O Si O Si O O O O Si O O O O O O Si Si O Si O O O O O Si O O O O Si O O Hf O O O O O O O O O O O O O O Hf O Hf O Hf O O Hf O O O O O Hf Hf O Hf O O O O O Hf O Hf Hf Hf O Hf O Hf O Hf O O O O O O Hf Hf Hf O Hf O O O Hf Hf Hf O O O O Hf Hf O O O Cs Cs Pb O Cs Pb Cs Cs O Cs O", "tags": "1110011010111111010010010010010001010111011110111000001101001110101001011121111211222112221122121211212122222221122212121212111222121121211211121111111111111", "positions_angstrom": [[1.598, 3.609, 10.774], [9.455, 8.54, 14.117], [1.502, 4.38, 13.491], [1.158, 9.436, 7.115], [10.282, 9.322, 7.921], [6.81, 5.936, 12.294], [3.221, 10.417, 12.588], [3.871, 9.848, 6.429], [1.05, 3.429, 12.355], [7.702, 5.45, 6.38], [3.756, 0.219, 9.34], [3.893, 6.823, 10.383], [1.302, 6.099, 10.675], [8.764, 8.425, 12.709], [4.921, 8.425, 12.765], [9.909, 3.3, 12.175], [6.388, 6.367, 6.181], [0.576, 10.36, 11.856], [8.786, 3.986, 8.774], [4.925, 8.612, 6.259], [10.253, 4.568, 9.103], [4.45, 1.598, 8.75], [5.206, 7.167, 6.942], [7.665, 1.907, 11.961], [5.641, 7.363, 8.507], [8.546, 9.056, 5.341], [4.316, 7.083, 13.542], [4.771, 2.083, 7.237], [7.656, 3.997, 5.646], [1.203, 4.784, 9.742], [1.164, 9.407, 5.503], [3.706, 4.853, 7.837], [9.131, 0.048, 5.744], [4.864, 4.891, 8.993], [3.899, 6.18, 6.902], [8.093, 3.591, 10.154], [9.299, 10.493, 7.374], [8.374, 3.321, 11.73], [4.689, 9.946, 10.445], [5.423, 5.911, 13.145], [9.624, 7.906, 7.46], [0.426, 9.036, 10.933], [2.916, 6.766, 12.757], [7.366, 0.646, 12.957], [1.954, 8.481, 10.918], [0.422, 7.996, 5.095], [2.48, 0.76, 10.218], [6.428, 6.073, 10.723], [5.251, 6.336, 9.675], [3.931, 3.467, 7.006], [6.352, 2.299, 7.105], [4.395, 0.877, 6.194], [0.125, 0.099, 5.038], [2.744, 9.601, 5.244], [5.729, 0.432, 12.674], [1.999, 0.621, 11.788], [9.46, 7.758, 5.825], [9.835, 8.034, 11.536], [7.792, 2.586, 6.452], [8.871, 6.288, 5.605], [7.547, 4.5, 12.526], [7.662, 0.96, 14.457], [7.73, 7.152, 12.738], [8.246, 1.367, 5.462], [4.668, 9.87, 12.091], [8.867, 2.793, 7.663], [1.754, 1.961, 12.625], [2.251, 5.004, 8.536], [7.91, 5.144, 7.986], [2.524, 7.001, 11.209], [3.472, 9.816, 8.017], [10.474, 9.481, 9.478], [4.749, 0.063, 18.125], [10.188, 5.743, 19.619], [1.403, 9.507, 24.96], [0.795, 7.985, 20.2], [2.995, 9.357, 21.294], [8.623, 9.497, 21.266], [0.669, 0.472, 19.939], [6.645, 6.009, 24.962], [8.343, 0.75, 19.225], [5.838, 0.377, 19.936], [1.717, 7.757, 23.143], [9.46, 9.512, 24.91], [9.457, 6.016, 24.917], [2.024, 6.353, 17.376], [2.952, 0.755, 18.842], [5.498, 0.759, 24.531], [4.248, 4.266, 22.95], [8.09, 6.012, 23.44], [1.664, 8.222, 15.052], [9.484, 7.548, 20.828], [4.247, 0.759, 22.945], [6.973, 4.261, 23.147], [0.213, 7.025, 18.098], [6.972, 0.76, 23.146], [3.443, 6.084, 21.135], [4.203, 6.019, 24.908], [8.281, 5.97, 21.332], [3.73, 8.538, 18.903], [5.502, 4.261, 24.534], [7.273, 9.422, 19.53], [6.972, 7.761, 23.149], [9.13, 4.252, 20.521], [1.721, 0.759, 23.143], [9.5, 0.761, 22.956], [9.459, 2.51, 24.911], [6.646, 9.511, 24.962], [1.718, 4.263, 23.137], [2.835, 9.508, 23.426], [4.204, 9.512, 24.9], [1.952, 9.499, 19.52], [2.883, 8.13, 16.49], [0.255, 0.759, 24.538], [9.499, 4.263, 22.958], [5.497, 7.76, 24.535], [3.868, 9.892, 16.422], [0.256, 4.26, 24.538], [9.681, 6.459, 16.583], [0.253, 7.758, 24.541], [1.029, 2.834, 17.623], [1.402, 6.006, 24.961], [3.014, 3.93, 19.044], [1.402, 2.513, 24.954], [4.231, 7.169, 15.127], [8.094, 2.464, 21.287], [9.49, 0.976, 20.849], [2.838, 6.011, 23.429], [8.088, 9.511, 23.439], [4.205, 2.512, 24.899], [1.726, 2.311, 19.416], [6.646, 2.51, 24.958], [1.232, 8.829, 17.706], [6.288, 9.27, 17.86], [8.09, 2.51, 23.437], [3.955, 4.146, 20.798], [2.837, 2.512, 23.424], [0.056, 2.818, 20.532], [8.13, 3.683, 18.92], [9.5, 7.758, 22.956], [6.171, 7.994, 20.438], [6.758, 2.203, 19.392], [4.276, 7.886, 20.82], [4.247, 7.759, 22.947], [8.808, 8.054, 18.999], [5.702, 1.804, 17.713], [6.583, 6.043, 18.128], [6.89, 8.699, 15.381], [0.226, 6.642, 14.529], [7.976, 9.778, 12.284], [8.989, 3.424, 16.098], [2.565, 4.245, 16.89], [4.599, 1.875, 14.984], [4.639, 3.18, 11.412], [5.704, 3.69, 20.181], [0.332, 0.231, 15.512], [2.822, 2.604, 21.267]]}, "structure_after_r2SCAN": {"cell_angstrom": [10.5, 10.5, 30.0], "elements": "O O O O Si Si O Si Si Si Si O O Si O O O O Si O O O Si O O O Si Si O Si Si Si Si O O O O Si O O O Si O Si O O O O Si O O O O O O Si Si O Si O O O O O Si O O O O Si O O Hf O O O O O O O O O O O O O O Hf O Hf O Hf O O Hf O O O O O Hf Hf O Hf O O O O O Hf O Hf Hf Hf O Hf O Hf O Hf O O O O O O Hf Hf Hf O Hf O O O Hf Hf Hf O O O O Hf Hf O O O Cs Cs Pb O Cs Pb Cs Cs O Cs O", "tags": "1110011010111111010010010010010001010111011110111000001101001110101001011121111211222112221122121211212122222221122212121212111222121121211211121111111111111", "positions_angstrom": [[1.552, 3.6, 10.738], [9.437, 8.573, 14.142], [1.499, 4.443, 13.418], [1.158, 9.436, 7.115], [10.282, 9.322, 7.921], [6.761, 5.985, 12.336], [3.18, 10.438, 12.582], [3.871, 9.848, 6.429], [1.016, 3.46, 12.331], [7.702, 5.45, 6.38], [3.748, 0.226, 9.35], [3.847, 6.84, 10.369], [1.287, 6.106, 10.671], [8.725, 8.454, 12.747], [4.896, 8.462, 12.799], [9.876, 3.336, 12.163], [6.388, 6.367, 6.181], [0.537, 10.389, 11.83], [8.786, 3.986, 8.774], [4.925, 8.612, 6.259], [10.247, 4.594, 9.065], [4.45, 1.598, 8.75], [5.206, 7.167, 6.942], [7.632, 1.942, 12.011], [5.641, 7.363, 8.507], [8.546, 9.056, 5.341], [4.27, 7.14, 13.6], [4.771, 2.083, 7.237], [7.656, 3.997, 5.646], [1.189, 4.799, 9.732], [1.164, 9.407, 5.503], [3.706, 4.853, 7.837], [9.131, 0.048, 5.744], [4.86, 4.907, 8.997], [3.899, 6.18, 6.902], [8.092, 3.599, 10.155], [9.299, 10.493, 7.374], [8.334, 3.35, 11.747], [4.666, 9.948, 10.459], [5.386, 5.958, 13.209], [9.624, 7.906, 7.46], [0.383, 9.043, 10.948], [2.893, 6.817, 12.775], [7.317, 0.667, 12.993], [1.909, 8.488, 10.928], [0.422, 7.996, 5.095], [2.463, 0.769, 10.208], [6.379, 6.136, 10.763], [5.219, 6.356, 9.692], [3.931, 3.467, 7.006], [6.352, 2.299, 7.105], [4.395, 0.877, 6.194], [0.125, 0.099, 5.038], [2.744, 9.601, 5.244], [5.684, 0.478, 12.676], [1.962, 0.643, 11.78], [9.46, 7.758, 5.825], [9.777, 8.065, 11.552], [7.792, 2.586, 6.452], [8.871, 6.288, 5.605], [7.498, 4.54, 12.514], [7.593, 0.959, 14.501], [7.685, 7.189, 12.792], [8.246, 1.367, 5.462], [4.636, 9.896, 12.112], [8.867, 2.793, 7.663], [1.71, 1.989, 12.601], [2.251, 5.004, 8.536], [7.91, 5.144, 7.986], [2.494, 7.017, 11.23], [3.472, 9.816, 8.017], [10.456, 9.471, 9.474], [4.654, 0.116, 18.311], [10.073, 5.802, 19.761], [1.288, 9.573, 25.145], [0.675, 8.053, 20.318], [2.861, 9.422, 21.465], [8.514, 9.556, 21.443], [0.566, 0.54, 20.125], [6.53, 6.074, 25.148], [8.237, 0.818, 19.419], [5.72, 0.437, 20.116], [1.602, 7.822, 23.329], [9.346, 9.578, 25.096], [9.342, 6.082, 25.103], [1.869, 6.42, 17.427], [2.843, 0.821, 19.001], [5.383, 0.825, 24.717], [4.133, 4.332, 23.135], [7.975, 6.078, 23.626], [1.586, 8.382, 15.148], [9.382, 7.62, 21.014], [4.133, 0.825, 23.13], [6.858, 4.327, 23.332], [0.1, 7.127, 18.273], [6.857, 0.826, 23.332], [3.325, 6.162, 21.31], [4.089, 6.085, 25.094], [8.185, 6.043, 21.504], [3.631, 8.603, 19.077], [5.387, 4.326, 24.72], [7.171, 9.489, 19.713], [6.857, 7.827, 23.335], [9.023, 4.32, 20.714], [1.606, 0.825, 23.328], [9.385, 0.826, 23.142], [9.344, 2.576, 25.097], [6.532, 9.577, 25.148], [1.603, 4.329, 23.323], [2.721, 9.574, 23.612], [4.09, 9.577, 25.085], [1.854, 9.575, 19.694], [2.776, 8.229, 16.604], [0.14, 0.824, 24.723], [9.384, 4.329, 23.143], [5.382, 7.826, 24.721], [3.785, 9.955, 16.572], [0.141, 4.325, 24.724], [9.538, 6.681, 16.72], [0.138, 7.823, 24.727], [0.978, 2.929, 17.778], [1.287, 6.071, 25.146], [2.89, 4.042, 19.247], [1.287, 2.578, 25.14], [4.138, 7.257, 15.177], [7.981, 2.533, 21.464], [9.387, 1.045, 21.038], [2.723, 6.076, 23.615], [7.973, 9.576, 23.624], [4.09, 2.577, 25.084], [1.629, 2.376, 19.61], [6.531, 2.576, 25.144], [1.157, 8.902, 17.844], [6.214, 9.354, 18.018], [7.975, 2.576, 23.623], [3.832, 4.224, 21.004], [2.722, 2.578, 23.61], [-0.062, 2.884, 20.679], [7.999, 3.759, 19.114], [9.385, 7.823, 23.142], [6.049, 8.075, 20.621], [6.643, 2.262, 19.598], [4.159, 7.957, 21.017], [4.132, 7.825, 23.132], [8.696, 8.125, 19.177], [5.58, 1.874, 17.904], [6.44, 6.106, 18.389], [6.917, 8.663, 15.575], [0.188, 6.739, 14.732], [7.944, 9.811, 12.316], [8.938, 3.556, 16.423], [2.553, 4.304, 17.094], [4.646, 1.875, 15.134], [4.584, 3.241, 11.538], [5.566, 3.735, 20.373], [0.146, 0.313, 15.699], [2.696, 2.672, 21.434]]}, "run_times": ["melt and quench of 2 cells with the learned potential PET-MAD, 64 runs (157 atoms): 2,016 to 4,639 s each on 4 vCPUs (AMD EPYC, Intel Xeon).", "r²SCAN relaxation, 127 runs (157 atoms): 111 to 1,214 s each on 16 vCPUs (AMD EPYC, Intel Xeon).", "HSE06 single point, 4 runs (157 atoms): 427 to 659 s each on 16 vCPUs (AMD EPYC)."]}